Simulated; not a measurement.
{"formula": "Cu2CdGeSe2S2", "space_group": "Fmm2", "property": "surface energy and band edges", "of": {"face": "(1 1 1)", "terminations": ["half a plane of Cd, with S at 0.75 Å beneath it as cut", "half a plane of Cd, with Se at 0.62 Å beneath it as cut"]}, "method": {"name": "r²SCAN on a slab, with HSE06 for the band edges that are marked so", "program": "dft", "known_error": "In our tests on ten faces, ionisation energies were on average 0.4 eV off in HSE06 and 0.8 in r²SCAN, and up to 1.1 and 1.7 too low (MgO), and seven faces' affinities 0.3 and 0.4 eV off on average, and up to 0.9 and 1.2; the surface energy is untested."}, "notes": ["The cut leaves half of one plane on each side, and a face that ends in a whole plane can have very different values.", "The cut breaks 2.9 Cd–S (2.57 Å), 2.9 Cd–Se (2.64 Å), 2.9 Cu–S (2.29 Å) and 2.9 Cu–Se (2.43 Å) bonds per nm², for the two new faces together.", "The slab's two sides differ, so its energy and stress are their means, and any pair of numbers is in the order of the terminations.", "The slab is bare and stoichiometric. A learned potential (PET-OMat) chose its cut and starting positions, from which r²SCAN relaxed it, with its middle held. A reconstruction may have been missed.", "The remaining notes are on the crystal's structure and ground state.", "r²SCAN puts Cu's and Ag's filled d levels too high, so such a compound's gap is typically 0.6 to 1.1 eV too narrow, and can close."], "caution": "Some of these results are doubtful; see the notes after them.", "values": {"mean_surface_energy_J_per_m2": 0.53, "ionisation_energy_eV": [5.29, 4.69], "electron_affinity_eV": [4.81, 4.21], "ionisation_energy_hse06_eV": [5.82, 5.19], "electron_affinity_hse06_eV": [4.6, 3.97], "mean_tensile_surface_stress_averaged_over_directions_N_per_m": 0.1, "outer_atoms_move_out_from_slab_middle_A": [{"Cd": -1.33}, {"Cd": -0.98}]}, "structure": {"cell": {"a": 7.944, "b": 7.976, "c": 10.792}, "sites": [["Cu", "8b", 0.25, 0.25, 0], ["Cd", "4a", 0, 0, 0.228], ["Ge", "4a", 0, 0, 0.7329], ["Se", "8c", 0, 0.2324, 0.8714], ["S", "8d", 0.2248, 0, 0.6024]], "relaxed_in": "r²SCAN", "starting_structure": "a calculated one from the Open Quantum Materials Database", "slab": {"atoms": 80, "thickness_A": 25.0, "surface_cell": {"a": 6.7, "b": 10.42, "gamma": 101.0}}}, "ground_state": {"method": "r²SCAN", "program": "dft", "energy_above_hull_meV_per_atom": 16, "magnetic_order": "none"}, "notes_on_the_results": {"notes": ["Relaxing moves Cd atoms by up to 1.8 Å, so the values are of a face that has rearranged, and may no longer end as it was cut."]}, "run_times": {"this_property": ["The learned potential PET-OMat, first guess at the structure, which DFT may not use (8 atoms): 9 s on 4 vCPUs (AMD EPYC).", "The learned potential PET-OMat, screening and relaxations of candidate slabs, 4 runs (at most 128 atoms): from 38 s (1 face) to 4.9 min (13 faces) on 16 vCPUs, summing to 7.2 min.", "r²SCAN single point, 16 runs: from 20 s (48 atoms, 6 k-points, cell with vacuum) to 6.4 min (80 atoms, 54 k-points, cell with vacuum) on 16 vCPUs (AMD EPYC), summing to 21 min.", "r²SCAN single point, 4 runs: from 23 s (8 atoms, 175 k-points) to 33 s (24 atoms, 9 k-points, cell with vacuum) on 4 vCPUs (AMD EPYC), summing to 1.8 min.", "r²SCAN relaxation in a fixed cell, 4 runs (cell with vacuum): from 38 s (24 atoms, 16 k-points, 5 steps) to 5.2 min (80 atoms, 12 k-points, 8 steps) on 16 vCPUs (AMD EPYC), summing to 9.9 min.", "r²SCAN single point with band energies, 2 runs (cell with vacuum): 69 s (40 atoms, 25 k-points, bands at 20 k-points) and 4.1 min (80 atoms, 15 k-points, bands at 17 k-points) on 16 vCPUs (AMD EPYC).", "r²SCAN single point with band energies (8 atoms, 5×5×5 k-mesh, bands at 1 k-point): 7 s on 4 vCPUs (AMD EPYC).", "HSE06 single point with band energies (8 atoms, 5×5×5 k-mesh, bands at 2 k-points): 49 s on 16 vCPUs (AMD EPYC).", "HSE06 single point, 2 runs (cell with vacuum): 56 s (24 atoms, 9 k-points) and 4.4 min (48 atoms, 6 k-points) on 16 vCPUs (AMD EPYC).", "Together these used 13 vCPU-hours.", "These runs were for 5 cuts of its faces together."]}}